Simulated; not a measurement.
{"formula": "Hf3VGa2N2", "space_group": "P3m1", "property": "altermagnetism and spin splitting", "method": {"name": "r²SCAN", "program": "dft", "known_error": "Its classing of a given order agreed with a second analysis for all 137 antiferromagnets in our tests, so it is as sure as the calculated order and structure."}, "notes": ["The values leave out spin–orbit coupling.", "The remaining notes are on the crystal's structure and ground state.", "A non-collinear magnetic order, of which none was calculated, may be lower.", "r²SCAN can give a metal moments that are too large, or that the real one lacks, and can choose the wrong order."], "structure": {"cell": {"a": 3.165, "c": 13.48}, "sites": [["Hf", "1a", 0, 0, 0], ["Hf", "1a", 0, 0, 0.3285], ["Hf", "1b", "1/3", "2/3", 0.5185], ["V", "1b", "1/3", "2/3", 0.8325], ["Ga", "1a", 0, 0, 0.6834], ["Ga", "1b", "1/3", "2/3", 0.165], ["N", "1c", "2/3", "1/3", 0.4237], ["N", "1c", "2/3", "1/3", 0.9068]], "relaxed_in": "r²SCAN", "starting_structure": "a calculated one from the Open Quantum Materials Database"}, "values": {"is_altermagnet": false, "largest_spin_moment_within_a_sphere_μB": 1.22}, "ground_state": {"method": "r²SCAN", "program": "dft", "energy_above_hull_meV_per_atom": 110, "magnetic_order": "antiferromagnetic"}, "notes_on_the_results": {"notes": ["In the calculated order, spins are parallel out to 12.66 Å, and opposed in all of the V–V pairs at 13.48 Å and in none at 13.80 Å. The real crystal's pattern can be another.", "It isn't an altermagnet, since a translation takes one spin's atoms to the other's, which makes the two spins' bands the same at every k-point. None of the orders that were searched is one."]}}